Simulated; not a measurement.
{"formula": "Sr2Au4Zn5", "space_group": "Fmmm", "property": "relaxed structure and formation energy", "method": {"name": "r²SCAN", "program": "our DFT code", "known_error": "On alloys and other crystals with few anions or none in our tests, it missed measured formation enthalpies by 0.05 eV per atom and volumes by 1.5% on average. Its competing phases and elements may have used any of our builds. Put on one zero, their energies agreed within 0.13 meV per atom in nine of ten, but about one magnetic run in fifty ended in another state."}, "notes": ["A learned potential took the relaxation's first steps, and DFT finished it. No distortion of lower symmetry was looked for, except any that an order of spins or orbitals brings, so the crystal may be unstable against one.", "The values with spin–orbit coupling rest on a further run, with no atom moved. All the others leave it out. In our tests on six compounds, our DFT code and VASP differed by 0.01 eV per atom on average in the coupling's effect on the formation energy.", "The hull is built from a list of measured and predicted phases of these elements, in the same method. Most of those were relaxed by a learned potential and then loosely by DFT, which in a few left the potential's cell as it was.", "In our tests the cohesive energies of 22 transition metals missed by 0.4 eV per atom on average, and a compound carries its elements' errors in proportion.", "The states at the Fermi level are averaged over about 0.1 eV.", "A label such as Zn1 counts that element's sites, in the structure's order.", "The formation energy is relative to fcc Sr (ferromagnetic in r²SCAN, unlike the real metal; the moments lower that metal by about 8 meV per Sr atom), fcc Au and hcp Zn.", "Our list of phases has no other structure of this formula, so none was compared."], "values": {"formation_energy_eV_per_atom": -0.49, "energy_above_hull_meV_per_atom": 28, "cohesive_energy_eV_per_atom": 2.73, "band_gap_eV": 0.0, "states_at_fermi_level_per_eV_per_atom": 0.43, "unenhanced_sommerfeld_coefficient_mJ_per_K2_per_mol_of_atoms": 1.01, "density_g_per_cm3": 9.42, "volume_Å3_per_atom": 20.68, "magnetic_order": "none", "formation_energy_with_spin_orbit_eV_per_atom": -0.501, "band_gap_with_spin_orbit_eV": 0.0, "states_at_fermi_level_with_spin_orbit_per_eV_per_atom": 0.43, "dimensions_of_bonding": 3, "is_polar": false, "nearest_neighbours_Å": {"Au–Zn": 2.59, "Sr–Au": 3.24}, "neighbours": {"Sr": "6 Au (4 at 3.24 and 2 at 3.41 Å) and 10 Zn (4 at 3.33, 2 at 3.67 and 4 at 3.70 Å)", "Au": "5 Zn (2 at 2.59, 1 at 2.61 and 2 at 2.68 Å), 3 Au (1 at 3.13 and 2 at 3.37 Å) and 3 Sr (2 at 3.24 and 1 at 3.41 Å)", "Zn1": "4 Au at 2.61 Å, 4 Zn at 2.86 Å and 4 Sr at 3.67 Å [distorted icosahedron]", "Zn2": "4 Au at 2.68 Å, 4 Zn (2 at 2.82 and 2 at 2.86 Å) and 4 Sr at 3.70 Å", "Zn3": "4 Au at 2.59 Å, 2 Zn at 2.82 Å and 4 Sr at 3.33 Å"}, "lowest_mixture_of_other_formulas": [{"formula": "SrAu2Zn2", "space_group": "I4/mmm", "share_of_atoms": 0.858, "formation_energy_eV_per_atom": -0.558, "structure_is_from": "OQMD"}, {"formula": "SrAu4Zn9", "space_group": "I4/mcm", "share_of_atoms": 0.072, "formation_energy_eV_per_atom": -0.346, "structure_is_by_analogy": true}, {"formula": "Sr4Zn51", "space_group": "R-3", "share_of_atoms": 0.07, "formation_energy_eV_per_atom": -0.219, "structure_is_from": "the Materials Project"}], "energy_above_that_mixture_meV_per_atom": 28}, "structure": {"cell": {"a": 5.64, "b": 9.938, "c": 16.239}, "sites": [["Sr", "8i", 0, 0, 0.3554], ["Au", "16m", 0, 0.1576, 0.1287], ["Zn", "4a", 0, 0, 0], ["Zn", "8e", 0.25, 0.25, 0], ["Zn", "8f", 0.25, 0.25, 0.25]], "relaxed_in": "r²SCAN", "before_relaxation": {"source": "a calculated one from the Alexandria database", "space_group": "Fmmm", "cell": {"a": 5.71, "b": 9.819, "c": 16.759}, "sites": [["Sr", "8i", 0, 0, 0.3588], ["Au", "16m", 0, 0.159, 0.1289], ["Zn", "4a", 0, 0, 0], ["Zn", "8e", 0.25, 0.25, 0], ["Zn", "8f", 0.25, 0.25, 0.25]]}}, "notes_on_the_results": {"notes": ["The relaxed crystal is itself among the listed phases, one from Alexandria.", "No lower state came from starting with parallel spins."]}, "run_times": {"relaxation_and_ground_state": ["The learned potential PET-MAD, first guess at the structure, which DFT may not use (11 atoms): 14 s on 4 vCPUs (AMD EPYC).", "Our DFT code, r²SCAN single point, 5 runs (11 atoms): from 12 s (48 k-points, spin-polarised) to 39 s (405 k-points) on 4 vCPUs (AMD EPYC), summing to 2.0 min.", "Our DFT code, r²SCAN relaxation (11 atoms, 192 k-points, 6 steps): 13 s on 16 vCPUs (AMD EPYC).", "Our DFT code, r²SCAN single point with band energies (11 atoms, 192 k-points, bands at 200 k-points): 21 s on 16 vCPUs (AMD EPYC).", "Our DFT code, r²SCAN single point with density of states (11 atoms, 75 k-points, 600-point k-mesh for the density of states): 12 s on 16 vCPUs (AMD EPYC).", "Our DFT code, r²SCAN+SOC single point with density of states (11 atoms, 75 k-points, 600-point k-mesh for the density of states): 28 s on 16 vCPUs (AMD EPYC).", "Together these used 29 vCPU-minutes."]}}